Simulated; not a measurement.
{"formula": "LiTi2(PO4)3", "space_group": "R-3c", "property": "elastic stiffness", "method": {"name": "r²SCAN, from the stresses under strains of about 1% with the atoms relaxed, at 0 K", "program": "dft", "known_error": "In our tests of r²SCAN on semiconductors and insulators without moments, the bulk modulus was typically 6% from the measured one (167 crystals), and the shear modulus 4%, mostly too high (57)."}, "notes": ["The constants are the independent ones, in Voigt's notation, with x along a and y in the plane of a and b.", "The first three moduli are a polycrystal's, as Hill's means of Reuss's and Voigt's bounds, and they give the sound speeds and the Debye temperature. The hydrostatic bulk modulus is a single crystal's, in the limit of zero pressure. The minimum conductivity is Cahill's estimate of what vibrations alone would carry in the same solid fully disordered, at high temperature, and isn't the crystal's.", "An elastically stable crystal can still have unstable vibrations.", "The remaining notes are on the crystal's structure and ground state.", "The gap in r²SCAN is typically 20 to 30% too narrow, by our tests."], "structure": {"cell": {"a": 8.546, "c": 20.785}, "sites": [["Li", "6b", 0, 0, 0], ["Ti", "12c", 0, 0, 0.1409], ["P", "18e", 0.2909, 0, 0.25], ["O", "36f", 0.0009, 0.1878, 0.1899], ["O", "36f", 0.0233, 0.1879, 0.9203]], "relaxed_in": "r²SCAN", "starting_structure": "a measured one from the Crystallography Open Database"}, "values": {"bulk_modulus_GPa": 102, "shear_modulus_GPa": 61.8, "young_modulus_GPa": 154, "poisson_ratio": 0.25, "elastically_stable": true, "elastic_constants_GPa": {"C11": 240, "C12": 94.0, "C13": 48.5, "C33": 125, "C44": 53.5, "C14": -8.1}, "density_g_per_cm3": 2.94, "hydrostatic_bulk_modulus_GPa": 95.1, "bulk_modulus_bounds_GPa": [95.1, 110], "shear_modulus_bounds_GPa": [59.8, 63.7], "universal_anisotropy_index": 0.47, "bulk_over_shear_modulus": 1.66, "young_moduli_along_x_y_z_GPa": [194, 194, 111], "linear_compressibilities_along_x_y_z_per_TPa": [2.07, 2.07, 6.37], "longitudinal_sound_speed_km_per_s": 7.93, "transverse_sound_speed_km_per_s": 4.59, "mean_sound_speed_km_per_s": 5.09, "debye_temperature_K": 659, "minimum_lattice_thermal_conductivity_W_per_m_K": 1.8}, "ground_state": {"method": "r²SCAN", "program": "dft", "energy_above_hull_meV_per_atom": 0, "magnetic_order": "none"}, "run_times": {"this_property": ["r²SCAN relaxation in a fixed cell for the elastic constants, 5 runs (36 atoms, 50 k-points): from 14 s (5 steps) to 34 s (6 steps) on 16 vCPUs (AMD EPYC), summing to 2.1 min."]}}